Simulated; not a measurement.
{"material": "amorphous SiO₂/largely crystalline HfO₂ with an oxide layer of 75% Sn and 25% Mg", "family": "dipole layers between amorphous silica and largely crystalline hafnia", "design": {"dopant": "Sn", "codopant": "Mg", "share": 25}, "added_cations_1e14_per_cm2": {"Mg": 1.81, "Sn": 5.44}, "method": "Learned potentials made this structure. NEP89 quenched the two films, and PET-MAD relaxed them, and then, with every mass set to 25 u, melted the middle of the stack at 5000 K, held it at 3200 K for 4.5 ps, cooled it to 1400 K in 9 ps and then to 100 K, and relaxed it. r²SCAN at 500 eV (PAW, Γ point, dipole correction) then relaxed it for up to 12 steps, towards 0.12 eV/Å. Atoms tagged 0 stayed where the potentials put them, and those tagged 2 moved as one body. The undoped stacks' and crystalline oxides' values were calculated beforehand in the DFT code, with the same PAW files. A threshold shift is the vacuum step of a blank, which is the same stack with a layer of HfO₂, less this stack's.", "check_against_measurements": "This method missed its check: for six elements, differences between mean shifts were 0.32 V off, where 0.25 was allowed and predicting no change gives 0.44. That supports a large change's direction, and not its size. The other quantities are unchecked. No measured shift was compared for Sn.", "limits": "There is no silicon channel, gate metal or fixed charge, and the layer was put at the interface by hand. The potentials have no explicit long-range electrostatics. PET-MAD's energies favour large dipoles more than r²SCAN's do, so it probably exaggerates differences between layers. The slab's free faces can set its gap. The melt's height is fixed by an assumed volume for each oxide, which the added thickness mostly repeats.", "note": "This is one small glass. Its step scatters from glass to glass by 0.6 to 1.2 V, depending on the layer, so only the mean of many is a prediction. A state's shares are as the DFT code divides it among the atoms, and another division would give other shares.", "zero_of_the_shifts": "The blank only adds HfO₂ to HfO₂, which should shift nothing, yet its vacuum step lies 0.26 ± 0.05 V from that of the stack with no layer, for an unknown cause. So the zero of these shifts is unsure by about that much, and those from the blank were mostly more negative than the measured ones. This layer's mean shift is negative from the blank and positive from the stack with no layer, so the calculation doesn't show which way it moves a threshold.", "threshold_shift_of_all_cells_V": {"mean": -0.098, "standard_error": 0.077, "cells": 116, "mean_from_the_stack_with_no_layer": 0.179}, "r2SCAN": {"vacuum_step_hafnia_less_silica_eV": -2.228, "slab_gap_eV": 2.663, "highest_filled_state_shares": {"O": 0.94, "Si": 0.04, "Hf": 0.0, "Sn": 0.0, "Mg": 0.02}, "lowest_empty_state_shares": {"O": 0.58, "Si": 0.02, "Hf": 0.07, "Sn": 0.32, "Mg": 0.01}, "threshold_shift_V": 0.603, "largest_force_left_eV_per_angstrom": 0.273, "dopants": {"Mg": {"effective_coordination_number": 3.69, "oxygen_bond_angstrom": 2.009, "share_of_its_oxygens_on_Si": 0.5, "share_of_its_oxygens_on_Hf": 0.5}, "Sn": {"effective_coordination_number": 5.36, "oxygen_bond_angstrom": 2.056, "share_of_its_oxygens_on_Si": 0.37, "share_of_its_oxygens_on_Hf": 0.56}}, "Si_O_Si_bridges": 42, "oxygens_on_one_Si": 12, "O_O_bonds": 0}, "structure_from_the_learned_potentials": {"cell_angstrom": [10.5, 10.5, 29.0], "elements": "O Si O O O O O O O O O O O Si Si Si O O Si Si O O O O Si Si O Si Si O Si O Si O O O O Si O Si Si O O O Si O O O O O Si O O O O O O O Si O Si O Si O O Si Si Si Si O O O O Hf O O O Hf O O O Hf O O Hf O O Hf Hf O O Hf O O O O Hf O O O O Hf Hf O Hf O Hf Hf O Hf O O O Hf O O Hf O O Hf O O O Hf Hf O Hf O O O O Hf Hf O O Hf O O O O O Hf O O O Sn O O O O Sn O O Sn Sn O Mg Sn Mg O O O O O O Sn", "tags": "1001100011101111001100100000111001101100011111010110100111100001110011001211212221112211222111111221212222212112122211212211211122122112211122211111111111111111111111", "positions_angstrom": [[7.312, 8.883, 12.099], [8.002, 7.991, 6.008], [7.133, 3.147, 7.379], [7.912, 6.486, 9.337], [1.533, 6.825, 10.531], [8.863, 3.274, 5.472], [6.727, 7.056, 5.622], [1.797, 2.548, 8.458], [8.879, 5.536, 14.445], [5.379, 3.265, 11.522], [5.342, 4.333, 15.15], [3.029, 1.208, 6.544], [9.828, 8.909, 12.933], [6.127, 9.992, 11.928], [9.382, 2.708, 12.817], [3.983, 3.488, 14.999], [7.755, 9.486, 5.347], [6.931, 1.698, 5.123], [4.61, 4.728, 11.332], [1.932, 8.377, 11.013], [6.109, 5.636, 7.755], [7.339, 0.576, 7.483], [0.655, 4.398, 9.632], [2.779, 5.827, 8.36], [5.842, 5.8, 6.168], [6.678, 1.872, 8.25], [9.803, 2.257, 7.927], [6.895, 0.259, 5.924], [4.639, 9.02, 9.455], [0.661, 6.451, 13.432], [9.797, 5.696, 13.042], [10.271, 7.116, 8.14], [10.006, 3.238, 6.609], [0.923, 9.691, 10.871], [5.686, 5.456, 10.35], [5.298, 10.439, 5.926], [3.138, 4.578, 10.573], [6.73, 2.393, 11.335], [10.113, 4.796, 7.055], [2.876, 5.554, 6.76], [8.895, 7.682, 8.798], [7.034, 2.07, 9.777], [8.11, 3.034, 11.868], [5.542, 9.964, 10.411], [8.817, 8.261, 11.821], [8.92, 2.571, 14.356], [8.03, 8.326, 7.593], [8.888, 6.626, 12.062], [1.516, 6.285, 6.175], [4.892, 9.817, 13.0], [0.793, 0.767, 11.388], [4.183, 9.732, 8.092], [6.648, 0.999, 12.153], [0.881, 2.665, 5.96], [4.234, 6.1, 6.037], [9.128, 8.513, 10.198], [2.3, 8.345, 12.608], [3.284, 8.671, 10.224], [1.999, 5.405, 9.76], [3.01, 3.944, 6.567], [10.464, 6.344, 6.716], [6.355, 4.455, 5.352], [4.367, 0.51, 7.13], [10.193, 4.155, 12.652], [0.183, 1.707, 10.23], [6.308, 6.33, 9.181], [2.219, 2.569, 6.878], [7.271, 3.165, 5.767], [0.386, 2.822, 9.125], [5.525, 7.737, 9.121], [9.401, 7.14, 5.71], [5.075, 1.674, 8.032], [9.142, 9.496, 18.231], [9.192, 10.036, 23.45], [7.378, 9.86, 19.975], [3.931, 2.325, 13.873], [5.691, 8.572, 22.056], [9.24, 5.722, 19.777], [2.191, 0.795, 21.87], [2.192, 3.32, 22.058], [7.442, 0.829, 23.825], [7.421, 8.358, 18.575], [2.229, 4.314, 18.078], [1.933, 6.931, 18.16], [7.44, 7.454, 22.346], [3.94, 6.08, 23.817], [0.527, 4.608, 20.059], [2.215, 5.879, 16.351], [2.192, 10.037, 23.451], [3.943, 8.888, 23.877], [9.19, 0.79, 21.866], [5.654, 0.445, 19.726], [7.439, 1.895, 20.231], [5.556, 4.318, 18.095], [2.147, 1.651, 18.209], [5.935, 6.87, 18.395], [7.457, 3.127, 18.496], [3.942, 0.83, 23.821], [2.192, 8.57, 22.059], [0.415, 2.719, 16.478], [5.692, 6.046, 21.864], [2.192, 5.67, 19.772], [3.941, 2.205, 22.35], [9.191, 3.315, 22.061], [5.692, 4.789, 23.446], [7.438, 3.64, 23.876], [3.94, 7.456, 22.348], [0.457, 3.071, 18.561], [7.44, 8.888, 23.873], [3.977, 8.226, 18.389], [3.904, 1.839, 20.147], [0.443, 3.637, 23.876], [5.726, 1.826, 18.262], [5.692, 10.038, 23.45], [9.193, 8.567, 22.058], [0.439, 6.078, 23.826], [9.133, 0.492, 19.738], [3.9, 7.108, 20.094], [9.195, 6.039, 21.865], [2.244, 0.37, 19.764], [2.186, 6.044, 21.867], [3.942, 3.639, 23.876], [7.618, 7.192, 20.235], [0.41, 8.447, 18.5], [0.441, 7.45, 22.351], [1.987, 10.445, 14.678], [5.622, 5.584, 19.857], [4.122, 6.557, 16.837], [0.442, 8.886, 23.877], [7.441, 6.081, 23.817], [3.955, 9.775, 19.935], [2.191, 4.788, 23.449], [7.44, 2.202, 22.351], [7.404, 4.609, 19.927], [9.314, 4.234, 18.383], [0.442, 2.202, 22.35], [5.691, 3.322, 22.055], [0.451, 9.87, 19.934], [3.895, 4.519, 19.982], [0.416, 1.871, 20.198], [5.694, 0.796, 21.869], [9.192, 4.787, 23.45], [0.439, 0.827, 23.821], [9.072, 1.805, 18.24], [7.237, 7.227, 16.243], [9.423, 3.827, 15.752], [3.626, 2.602, 16.357], [4.293, 5.543, 12.642], [10.386, 8.414, 15.918], [2.312, 7.395, 15.106], [3.923, 2.996, 18.377], [10.261, 1.334, 12.558], [7.642, 4.222, 16.609], [3.371, 0.518, 13.324], [5.954, 5.633, 16.516], [0.379, 7.194, 20.167], [2.716, 6.262, 13.396], [9.17, 6.861, 16.021], [1.915, 1.441, 16.195], [2.761, 4.6, 14.885], [5.651, 9.386, 18.132], [2.311, 1.127, 11.81], [2.243, 9.403, 18.123], [9.212, 7.003, 18.118], [0.136, 5.463, 16.288], [0.945, 8.548, 14.147]]}, "structure_after_r2SCAN": {"cell_angstrom": [10.5, 10.5, 29.0], "elements": "O Si O O O O O O O O O O O Si Si Si O O Si Si O O O O Si Si O Si Si O Si O Si O O O O Si O Si Si O O O Si O O O O O Si O O O O O O O Si O Si O Si O O Si Si Si Si O O O O Hf O O O Hf O O O Hf O O Hf O O Hf Hf O O Hf O O O O Hf O O O O Hf Hf O Hf O Hf Hf O Hf O O O Hf O O Hf O O Hf O O O Hf Hf O Hf O O O O Hf Hf O O Hf O O O O O Hf O O O Sn O O O O Sn O O Sn Sn O Mg Sn Mg O O O O O O Sn", "tags": "1001100011101111001100100000111001101100011111010110100111100001110011001211212221112211222111111221212222212112122211212211211122122112211122211111111111111111111111", "positions_angstrom": [[7.328, 8.695, 12.106], [8.002, 7.991, 6.008], [7.133, 3.147, 7.379], [7.895, 6.481, 9.328], [1.514, 6.778, 10.522], [8.863, 3.274, 5.472], [6.727, 7.056, 5.622], [1.797, 2.548, 8.458], [8.792, 5.268, 14.324], [5.254, 3.072, 11.438], [5.317, 3.573, 15.127], [3.029, 1.208, 6.544], [9.844, 8.565, 12.985], [6.114, 9.771, 11.921], [9.251, 2.459, 12.798], [3.946, 2.73, 15.03], [7.755, 9.486, 5.347], [6.931, 1.698, 5.123], [4.62, 4.594, 11.311], [1.881, 8.323, 10.958], [6.109, 5.636, 7.755], [7.339, 0.576, 7.483], [0.642, 4.38, 9.629], [2.779, 5.827, 8.36], [5.842, 5.8, 6.168], [6.678, 1.872, 8.25], [9.803, 2.257, 7.927], [6.895, 0.259, 5.924], [4.613, 8.963, 9.433], [0.655, 6.087, 13.265], [9.712, 5.395, 12.951], [10.271, 7.116, 8.14], [10.006, 3.238, 6.609], [0.834, 9.577, 10.746], [5.704, 5.346, 10.355], [5.298, 10.439, 5.926], [3.109, 4.568, 10.596], [6.615, 2.204, 11.346], [10.113, 4.796, 7.055], [2.876, 5.554, 6.76], [8.895, 7.682, 8.798], [7.038, 1.975, 9.792], [7.914, 2.898, 12.002], [5.565, 9.842, 10.39], [8.81, 8.031, 11.828], [8.935, 2.239, 14.364], [8.03, 8.326, 7.593], [8.867, 6.382, 11.965], [1.516, 6.285, 6.175], [4.892, 9.416, 12.94], [0.669, 0.608, 11.356], [4.183, 9.732, 8.092], [6.546, 0.807, 12.165], [0.881, 2.665, 5.96], [4.234, 6.1, 6.037], [9.128, 8.425, 10.238], [2.24, 8.385, 12.584], [3.248, 8.668, 10.221], [1.988, 5.373, 9.742], [3.01, 3.944, 6.567], [10.464, 6.344, 6.716], [6.355, 4.455, 5.352], [4.367, 0.51, 7.13], [10.12, 3.851, 12.572], [0.24, 1.686, 10.24], [6.298, 6.277, 9.197], [2.219, 2.569, 6.878], [7.271, 3.165, 5.767], [0.386, 2.8, 9.129], [5.433, 7.635, 9.129], [9.401, 7.14, 5.71], [5.075, 1.674, 8.032], [9.11, 8.661, 18.266], [9.174, 9.103, 23.479], [7.361, 8.985, 20.023], [3.849, 1.539, 13.971], [5.674, 7.64, 22.086], [9.241, 4.866, 19.769], [2.174, -0.137, 21.899], [2.175, 2.388, 22.088], [7.425, -0.103, 23.855], [7.394, 7.502, 18.599], [2.194, 3.484, 18.151], [1.92, 6.097, 18.168], [7.423, 6.521, 22.376], [3.922, 5.147, 23.847], [0.483, 3.721, 20.102], [2.215, 5.23, 16.293], [2.174, 9.105, 23.481], [3.925, 7.955, 23.907], [9.172, -0.143, 21.896], [5.651, -0.406, 19.744], [7.407, 1.018, 20.247], [5.526, 3.53, 18.103], [2.134, 0.816, 18.238], [5.829, 6.097, 18.487], [7.425, 2.27, 18.496], [3.924, -0.103, 23.851], [2.174, 7.638, 22.088], [0.414, 1.943, 16.538], [5.675, 5.114, 21.894], [2.156, 4.817, 19.79], [3.924, 1.272, 22.38], [9.174, 2.383, 22.091], [5.674, 3.856, 23.476], [7.421, 2.707, 23.906], [3.923, 6.524, 22.378], [0.478, 2.208, 18.624], [7.423, 7.955, 23.903], [3.99, 7.408, 18.468], [3.887, 0.963, 20.168], [0.425, 2.704, 23.906], [5.713, 1.031, 18.3], [5.675, 9.106, 23.479], [9.176, 7.634, 22.088], [0.421, 5.145, 23.856], [9.11, -0.38, 19.764], [3.851, 6.228, 20.146], [9.178, 5.107, 21.895], [2.224, -0.501, 19.785], [2.168, 5.112, 21.897], [3.925, 2.706, 23.906], [7.607, 6.287, 20.246], [0.399, 7.61, 18.512], [0.424, 6.518, 22.381], [1.919, 9.806, 14.782], [5.612, 4.732, 19.88], [4.122, 5.791, 16.806], [0.425, 7.954, 23.907], [7.424, 5.148, 23.847], [3.955, 8.908, 19.99], [2.174, 3.856, 23.479], [7.423, 1.27, 22.381], [7.419, 3.735, 19.894], [9.373, 3.438, 18.268], [0.424, 1.269, 22.38], [5.674, 2.389, 22.085], [0.428, 8.99, 19.971], [3.89, 3.657, 20.022], [0.413, 0.969, 20.234], [5.677, -0.137, 21.899], [9.174, 3.855, 23.48], [0.422, -0.105, 23.851], [9.054, 0.984, 18.296], [7.205, 6.482, 16.43], [9.464, 3.154, 15.962], [3.611, 1.903, 16.43], [4.349, 5.291, 12.701], [10.429, 7.727, 16.001], [2.292, 6.714, 15.027], [3.903, 2.196, 18.428], [9.989, 1.04, 12.42], [7.59, 3.494, 16.639], [3.174, -0.199, 13.245], [5.93, 4.838, 16.51], [0.373, 6.3, 20.181], [2.621, 5.53, 13.368], [9.137, 6.239, 16.004], [1.938, 0.74, 16.196], [2.739, 3.875, 14.89], [5.643, 8.593, 18.173], [2.12, 0.887, 11.999], [2.236, 8.564, 18.183], [9.223, 6.172, 18.127], [0.122, 4.805, 16.158], [0.918, 8.023, 14.172]]}, "run_times": ["melt and quench of 2 cells with the learned potential PET-MAD, 64 runs (166 atoms): 2,126 to 6,181 s each on 4 vCPUs (AMD EPYC, Intel Xeon).", "r²SCAN relaxation, 127 runs (166 atoms): 137 to 1,280 s each on 16 vCPUs (AMD EPYC, Intel Xeon).", "HSE06 single point, 4 runs (166 atoms): 487 to 764 s each on 16 vCPUs (AMD EPYC, Intel Xeon)."]}